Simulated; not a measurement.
{"formula": "AgCu2O4", "space_group": "I4_1/a", "property": "optical response and colour of a metal", "method": {"name": "r²SCAN", "program": "dft", "known_error": "In our tests on 21 metals, its reflectance near 633 nm missed the measured one by 4 percentage points in the median, but by 19 to 28 in copper, TiN and AuAl₂, and in an earlier test by 38 in VN."}, "notes": ["The spectrum is that of independent particles, without local fields or spin–orbit coupling. The free electrons' damping isn't calculated, but taken as 0.1 eV. The transitions between bands are smeared by 0.1 eV, and their lifetimes, which would smooth peaks and dips, are left out.", "A reflectance is a flat surface's at normal incidence, and the colour is that of its mirror reflection in daylight. They and ε are means over polarisations. The film is free-standing and has that mean ε, and the sunlight is AM1.5G. The sphere is far smaller than the wavelength, and a value for a range is a mean over photon energy. The dip is the lowest clear local minimum from 390 to 750 nm, and its place is only rough.", "r²SCAN puts the filled d bands of Cu too high, so any transitions from them begin too low, in a true metal by some tenths of an eV. Correlation, which makes the electrons of a narrow d band heavier, is left out, so the real plasma energies are probably lower.", "The lowest plasmon is taken as the first energy at which ε₁ rises through zero with an ε₂ under 2, or under 5 if that zero is sharp.", "The remaining notes are on the crystal's structure and ground state.", "r²SCAN binds monovalent Cu in oxides too weakly against divalent Cu and the metal, by about 0.1 eV for each Cu atom in our test against measurement. So it makes Cu₂O unstable against CuO and Cu, though the real one is stable."], "caution": "The crystal's structure or ground state is in some doubt; see the notes after the results.", "values": {"unscreened_plasma_energy_of_free_electrons_eV": 2.05, "least_unscreened_plasma_energy_over_polarisations_eV": 1.6, "polarisation_of_plasmon_and_onset": "across c", "lowest_plasmon_eV": null, "interband_onset_eV": null, "reflectance_percent": {"450 nm": 55, "550 nm": 43, "633 nm": 38, "650 nm": 37}, "permittivity_at_633_nm": {"ε1": 7.6, "ε2": 11}, "dip_in_reflectance": {"wavelength_nm": 670, "reflectance_percent": 36}, "interband_ε2": {"0.5 eV": 10, "0.75 eV": 4.6, "1 eV": 5.1, "1.25 eV": 11, "1.5 eV": 20, "2 eV": 12, "3 eV": 8.6, "5 eV": 2.4}, "colour_CIELAB": {"L*": 72, "a*": -1, "b*": -12, "C*": 12}, "sunlight_absorbed_by_an_opaque_piece_percent": 56, "daylight_through_a_10_nm_film_percent": 30, "width_of_hyperbolic_range_eV": 0.0, "absorption_of_a_small_sphere_in_water_um2_per_um3": {"400 to 700 nm": 17, "700 to 1350 nm": 5.0}, "mean_interband_ε2_from_800_to_2500_nm": 9.3}, "structure": {"origin_choice": 2, "cell": {"a": 5.465, "c": 10.087}, "sites": [["Ag", "4a", 0, 0.25, 0.125], ["Cu", "8d", 0, 0, 0.5], ["O", "16f", 0.1911, 0.0265, 0.3508]], "relaxed_in": "r²SCAN", "starting_structure": "a calculated one from the Alexandria database"}, "ground_state": {"method": "r²SCAN", "program": "dft", "energy_above_hull_meV_per_atom": 59, "magnetic_order": "none"}, "notes_on_the_results": {"notes": ["The free electrons' plasma energy is 2.05 eV (2.2 across c and 1.6 along c). The plasmon is given for light polarised across c, where the crystal conducts best. That polarisation's ε₁ first rises through zero at 0.72 eV, but with an ε₂ of 5.7 that is too damped to count as a plasmon. That polarisation has no plasmon up to 24 eV. By axis, the lowest plasmons are: none under 8 eV (a zero at 0.72 eV is too damped) across c and 5.01 eV (a zero at 0.59 eV is too damped) along c.", "Up to 8 eV, the mean ε₂ of the transitions between bands has local peaks of 20 at 1.5 eV, 19 at 2.5 eV and 3.4 at 7.5 eV. For light polarised across c, the ε₂ of the transitions between bands is already over 1 at 0.3 eV, the lowest energy that is looked at, so no onset is given.", "At 633 nm, depending on the polarisation, it reflects 36% across c and 42% along c, a contrast of 6 points.", "Between 0.5 and 5 eV, a small sphere of it in water absorbs with its most prominent peak at 4.00 eV, where its cross-section for each volume is 95 μm² per μm³ and ε is −2.5 + 2.9i for the polarisation that absorbs most. The sphere's plasmon needs ε₁ near −3.5 and a small ε₂.", "From 4.27 eV to 5.01 eV, ε₁ is negative for one polarisation and positive for another, and that is the widest of several such stretches. But to count as hyperbolic it has to be larger in size than ε₂ in both, and no such range is 0.05 eV wide. Within that stretch it comes nearest at 4.48 eV, where ε is 0.63 + 3.0i across c and −0.68 + 2.4i along c.", "The remaining notes are on the crystal's structure and ground state.", "By the formula's charges, there are holes on its Cu, its Ag or its anions, which r²SCAN may spread too far. So the real crystal may have moments or a gap, as most other salts with such holes do in our calculations."]}, "run_times": {"this_property": ["r²SCAN single point with independent-particle optics (14 atoms, 432 k-points, 133 bands, k·p interpolation between the k-points): 65 s on 4 vCPUs (Intel Xeon)."]}}